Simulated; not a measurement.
{"formula": "KF·4H2O", "space_group": "P2_1/c", "property": "spin–orbit splittings at the band edges", "method": {"name": "r²SCAN with spin–orbit coupling", "program": "dft", "known_error": "In our tests on 11 semiconductors with no atom heavier than tellurium, r²SCAN's split-off energies were typically 5% under the measured ones (in Carrier and Wei, arXiv:cond-mat/0403409), while its gaps are usually too narrow, and its spin splittings have had only one test against measurement (Sakano et al., arXiv:1205.3005)."}, "notes": ["The bands, and so the gap, were made self-consistent with spin–orbit coupling, with no atom moved.", "The crystal has an inversion, which with time reversal keeps every level twofold, so no band's spins are split.", "Coordinates of k are in the reciprocal axes of the conventional cell.", "The remaining notes are on the crystal's structure and ground state.", "The gap in r²SCAN+rVV10 is typically 20 to 30% too narrow, by our tests."], "values": {"r²SCAN_gap_without_the_coupling_eV": 5.94, "r²SCAN_gap_with_the_coupling_eV": 5.94, "valence_top_at": "near k = (0.25, 0, −0.5)", "conduction_bottom_at": "Γ", "valence_spin_splitting_meV": 0, "valence_spin_splitting_coefficient_α_eV_Å": 0, "conduction_spin_splitting_meV": 0, "conduction_spin_splitting_coefficient_α_eV_Å": 0}, "structure": {"cell": {"a": 6.69, "b": 13.091, "c": 6.545, "beta": 90.5}, "sites": [["K", "4e", 0.1644, 0.1307, 0.5002], ["O", "4e", 0.0458, 0.1745, 0.108], ["O", "4e", 0.2143, 0.5691, 0.8885], ["O", "4e", 0.3016, 0.062, 0.8725], ["O", "4e", 0.4631, 0.6856, 0.1373], ["H", "4e", 0.0907, 0.6614, 0.4375], ["H", "4e", 0.1299, 0.1304, 0.0231], ["H", "4e", 0.2524, 0.5887, 0.7508], ["H", "4e", 0.3079, 0.6063, 0.9774], ["H", "4e", 0.304, 0.5097, 0.4141], ["H", "4e", 0.4334, 0.088, 0.9122], ["H", "4e", 0.4088, 0.7469, 0.6048], ["H", "4e", 0.4182, 0.6693, 0.2753], ["F", "4e", 0.337, 0.6314, 0.5098]], "relaxed_in": "r²SCAN+rVV10", "starting_structure": "a measured one from the Crystallography Open Database"}, "ground_state": {"method": "r²SCAN+rVV10", "program": "dft", "energy_above_hull_meV_per_atom": 0, "magnetic_order": "none"}, "notes_on_the_results": {"notes": ["Without the coupling, neither edge is a threefold level that lies clear of the other bands, so no split-off energy is given."]}, "run_times": {"this_property": ["r²SCAN single point, 2 runs (56 atoms): 10 s (16 k-points) and 17 s (64 k-points) on 16 vCPUs (AMD EPYC).", "r²SCAN single point with band energies, 2 runs (56 atoms, 16 k-points): 11 s (bands at 15 k-points) and 19 s (bands at 75 k-points) on 16 vCPUs (AMD EPYC).", "r²SCAN+SOC single point with band energies (56 atoms, 16 k-points, with a search for the band edges over many further k-points): 23 s on 16 vCPUs (AMD EPYC).", "Together these used 21 vCPU-minutes."]}}